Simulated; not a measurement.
{"formula": "Cs2CeHoSe4", "space_group": "P-3m1", "property": "relaxed structure and formation energy", "method": {"name": "r²SCAN+rVV10", "program": "our DFT code"}, "notes": ["A learned potential took the relaxation's first steps, and DFT finished it. No distortion of lower symmetry was looked for, except any that an order of spins or orbitals brings, so the crystal may be unstable against one.", "The hull is built from a list of measured and predicted phases of these elements, in the same method. Most of those were relaxed by a learned potential and then loosely by DFT, which in a few left the potential's cell as it was.", "A label such as Se1 counts that element's sites, in the structure's order.", "The formation energy is relative to bcc Cs, fcc Ce, hcp Ho (taken without spin, though weak 5d moments would lower that metal by about 20 meV per atom in r²SCAN with 4f frozen) and trigonal Se.", "Our list of phases has no other structure of this formula, so none was compared.", "Ho is calculated as trivalent, with its 4f electrons held in the core, so their moment and levels are left out. Its PAW file is pslibrary's, regenerated with an added f projector that was set by agreement with VASP.", "Holding 4f in the core leaves false steps in formation energy from one lanthanide to the next. The energy above the hull mostly cancels these steps. r²SCAN leaves the 4f electron of trivalent Ce at the Fermi level, which can make an insulator a metal. A partly filled 4f shell has several states in r²SCAN, and a calculation can end in one that is up to 0.1 eV per atom above the lowest. A frozen 4f shell overstates the lanthanides' contraction. In our r²SCAN tests against measured cells, insulators' volumes were typically 2% too large with Pr or Nd and 1 to 2% too small with Dy to Tm, against 0.5% too large with Y, La or Lu.", "Beside the open 4f shell of trivalent Ce, Eu or Yb, the gap in r²SCAN+rVV10 usually opens at the 4f levels, and was 4 to 8 times too narrow in our tests on five oxides.", "r²SCAN+rVV10 can choose the wrong magnetic order, or give one to a crystal that really has none.", "The moment on Ce is the spin alone, without the orbital moment, which opposes the spin and is usually larger."], "caution": "Some of these results are doubtful; see the notes after them.", "structure": {"cell": {"a": 4.288, "c": 16.623}, "sites": [["Cs", "2d", "1/3", "2/3", 0.2544], ["Ce", "1a", 0, 0, 0], ["Ho", "1b", 0, 0, 0.5], ["Se", "2d", "1/3", "2/3", 0.5903], ["Se", "2d", "1/3", "2/3", 0.9008]], "relaxed_in": "r²SCAN+rVV10", "before_relaxation": {"source": "a calculated one from the Open Quantum Materials Database", "space_group": "P-3m1", "cell": {"a": 4.352, "c": 16.741}, "sites": [["Cs", "2d", "1/3", "2/3", 0.2553], ["Ce", "1a", 0, 0, 0], ["Ho", "1b", 0, 0, 0.5], ["Se", "2d", "1/3", "2/3", 0.5896], ["Se", "2d", "1/3", "2/3", 0.8998]]}}, "values": {"formation_energy_eV_per_atom": -2.023, "energy_above_hull_meV_per_atom": 9, "band_gap_eV": 0.72, "gap_is_direct": false, "least_direct_gap_eV": 0.74, "density_g_per_cm3": 5.56, "volume_Å3_per_atom": 33.09, "magnetic_order_without_the_4f_moments_of_Ho": "ferromagnetic", "kind_of_order_is_decided_in_this_method": false, "net_moment_without_the_4f_moments_of_Ho_μB_per_formula_unit": 1.0, "dimensions_of_bonding": 3, "is_polar": false, "nearest_neighbours_Å": {"Ho–Se": 2.89, "Ce–Se": 2.97, "Cs–Se": 3.58}, "neighbours": {"Cs": "6 Se at 3.58 Å [CsSe₆ trigonal prism]", "Ce": "6 Se at 2.97 Å [CeSe₆ octahedron]", "Ho": "6 Se at 2.89 Å [HoSe₆ octahedron, angles 84 to 96°]", "Se1": "3 Ho at 2.89 Å and 3 Cs at 3.58 Å", "Se2": "3 Ce at 2.97 Å and 3 Cs at 3.58 Å"}, "lowest_mixture_of_other_formulas": [{"formula": "CsCeSe2", "space_group": "R-3m", "share_of_atoms": 0.5, "formation_energy_eV_per_atom": -2.023, "structure_is_by_analogy": true}, {"formula": "CsHoSe2", "space_group": "P6_3/mmc", "share_of_atoms": 0.5, "formation_energy_eV_per_atom": -2.042, "structure_is_by_analogy": true}], "energy_above_that_mixture_meV_per_atom": 9}, "notes_on_the_results": {"notes": ["Another state ties with parallel spins, which are shown by convention.", "Through its 6 Se, Ce shares edges with 6 Ce. Through its 6 Se, Ho shares edges with 6 Ho. That count leaves out Cs.", "The magnetic order is undecided, since the lowest states are too close to rank with confidence.", "The gap depends on the order: in r²SCAN+rVV10 and on the same k-points, another state, with opposed spins and no net moment, has a gap that is 0.06 eV wider.", "The band gap is indirect, from K to M. Both edges of the gap belong to the majority spin. The least direct gap within one spin lies at M."], "on_the_method": {"known_error": "On compounds with a large volume per atom in our tests, it missed measured formation enthalpies by 0.06 eV per atom and volumes by 1.7% on average. Its competing phases and elements may have used any of our builds. Put on one zero, their energies agreed within 0.13 meV per atom in nine of ten, but about one magnetic run in fifty ended in another state."}}, "run_times": {"relaxation_and_ground_state": ["The learned potential PET-OMat, first guess at the structure, which DFT may not use (8 atoms): 9 s on 4 vCPUs (AMD EPYC).", "Our DFT code, r²SCAN+rVV10 single point, 4 runs (spin-polarised): from 46 s (8 atoms, 96 k-points, light settings) to 93 s (8 atoms, 72 k-points, light settings) on 4 vCPUs (Intel Xeon), summing to 4.4 min.", "Our DFT code, r²SCAN+rVV10 single point, 5 runs (spin-polarised): from 27 s (16 atoms, 36 k-points, light settings) to 1.7 min (32 atoms, 24 k-points, light settings) on 16 vCPUs (Intel Xeon), summing to 4.6 min.", "Our DFT code, r²SCAN+rVV10 single point (32 atoms, 72 k-points, spin-polarised): 11 min on 32 vCPUs (Intel Xeon).", "Our DFT code, r²SCAN+rVV10 relaxation (8 atoms, 98 k-points, spin-polarised, 5 steps): 99 s on 16 vCPUs (Intel Xeon).", "Our DFT code, r²SCAN+rVV10 single point (8 atoms, 72 k-points, light settings): 13 s on 4 vCPUs (Intel Xeon).", "Our DFT code, r²SCAN+rVV10 single point with band energies, 2 runs (8 atoms, 288 k-points, spin-polarised): 2.3 min (bands at 36 k-points) and 2.4 min (bands at 96 k-points) on 16 vCPUs (Intel Xeon).", "Together these used 9.3 vCPU-hours."]}}